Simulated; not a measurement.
{"formula": "ScMn2B6", "space_group": "Immm", "property": "magnetocrystalline anisotropy and orbital moments", "method": {"name": "r²SCAN with spin–orbit coupling, in the projected form, by second variation, summed by tetrahedra", "program": "dft", "known_error": "On 20 ferromagnetic metals in our tests, given their measured structures and orders, it had the measured easy direction for 16 and the anisotropy constant within a factor of two for 10, but another order can reverse its sign. r²SCAN has no unique form for spins that can tilt. On 60 random magnets with small cells, in the DFT code but with smearing, older PAW data and coarser k-meshes, the spin–orbit part in its multicollinear form, which we trust less, differed from the projected form's by a median of 21%, and had the other sign for 6. In the projected form, second variation came within 10% of self-consistent runs for 56 of the 58 of those that had both."}, "notes": ["The anisotropy is for 0 K, and includes the dipolar energy. We haven't tested the orbital moments against measurements.", "An element's sites are numbered as they come in the structure.", "The remaining notes are on the crystal's structure and ground state.", "r²SCAN can give a metal moments that are too large, or that the real one lacks, and can choose the wrong order."], "structure": {"cell": {"a": 3.039, "b": 6.264, "c": 8.237}, "sites": [["Sc", "2a", 0, 0, 0], ["Mn", "4j", 0.5, 0, 0.3461], ["B", "4h", 0, 0.1485, 0.5], ["B", "8l", 0, 0.2396, 0.3047]], "relaxed_in": "r²SCAN", "starting_structure": "a calculated one from the Alexandria database"}, "values": {"anisotropy_constant_MJ_per_m3": 0.22, "anisotropy_energy_meV_per_magnetic_atom": 0.053, "easy_axis": "c", "hard_axis": "b", "direction_is_clear_of_the_k_point_error": true, "orbital_moments_μB": {"spins along c": {"Sc": -0.003, "Mn": -0.004}, "spins along a": {"Sc": -0.001, "Mn": 0.004}}}, "ground_state": {"method": "r²SCAN", "program": "dft", "energy_above_hull_meV_per_atom": 66, "magnetic_order": "antiferromagnetic"}, "notes_on_the_results": {"notes": ["In the calculated order, spins are parallel out to 3.04 Å, and opposed in all of the Mn–Mn pairs at 3.82 Å and in none at 3.96 Å. The real crystal's pattern can be another.", "Spin–orbit coupling is added to the collinear state by second variation. In r²SCAN the spin moments within atomic spheres are Sc ±0.04, Mn ±1.79, B1 ±0.03 μB.", "The easiest direction is c. Spins along a cost 0.053 meV per magnetic atom more, and along b, the hardest, 0.084. The barrier between the first two is K = 0.216 MJ/m³, to within about 0.007 from the k-points and how they are summed.", "In meV per magnetic atom, the energy along a less that along c is made of +0.060 from spin–orbit coupling in second variation with smearing, +0.001 from removing the smearing and −0.008 from the dipolar fields between the atoms (without a sample's shape). Half the change in each element's spin–orbit energy is Sc −0.001, Mn +0.061, B +0.000. That splits what two elements cause together equally between them, and would add up to the first part if second order were exact.", "Orbital moments are means over a site's atoms, projected on orthogonalised (Löwdin) atomic orbitals, in second variation, and positive where parallel to the atom's spin.", "The dipolar part is summed over the spin density of the run without spin–orbit coupling. It leaves out each atom's field on itself, taking an atom to be all the points that lie nearest to it.", "In its projected form, r²SCAN sees the spin density only along the direction that is being tested, so a tilt of the spins away from that direction has no exchange field.", "The finest k-mesh has 1,728 points. The directions' energies are summed on it by tetrahedra, which have no smearing but converge more slowly with the k-mesh. The density, the spin and orbital moments and the elements' shares have a Gaussian smearing of 0.1 eV. The PAW data and the cutoff, of 528 eV, are the defaults of the DFT code."]}, "run_times": {"this_property": ["r²SCAN single point (18 atoms, 216 k-points, spin-polarised): 16 s on 4 vCPUs (Intel Xeon).", "NumPy and SciPy, dipolar sum over the spin density: 6 s on 4 vCPUs (Intel Xeon).", "r²SCAN single point with force-theorem magnetic anisotropy, continued from the converged state (18 atoms, 216 k-points, 1,728-point k-mesh for the non-self-consistent bands, spin-polarised): 5.0 min on 4 vCPUs (Intel Xeon).", "Together these used 21 vCPU-minutes."]}}